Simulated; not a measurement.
{"formula": "Zr2VNi9", "space_group": "P4/mmm", "property": "magnetocrystalline anisotropy and orbital moments", "method": {"name": "r²SCAN with spin–orbit coupling, in the projected form, by second variation, summed by tetrahedra", "program": "dft", "known_error": "On 20 ferromagnetic metals in our tests, given their measured structures and orders, it had the measured easy direction for 16 and the anisotropy constant within a factor of two for 10, but another order can reverse its sign. r²SCAN has no unique form for spins that can tilt. On 60 random magnets with small cells, in the DFT code but with smearing, older PAW data and coarser k-meshes, the spin–orbit part in its multicollinear form, which we trust less, differed from the projected form's by a median of 21%, and had the other sign for 6. In the projected form, second variation came within 10% of self-consistent runs for 56 of the 58 of those that had both."}, "notes": ["The anisotropy is for 0 K, and includes the dipolar energy. We haven't tested the orbital moments against measurements.", "An element's sites are numbered as they come in the structure.", "The remaining notes are on the crystal's structure and ground state.", "r²SCAN can give a metal moments that are too large, or that the real one lacks, and can choose the wrong order."], "caution": "The crystal's structure or ground state is in some doubt; see the notes after the results.", "values": {"anisotropy_constant_MJ_per_m3": -0.06, "anisotropy_energy_meV_per_magnetic_atom": -0.055, "easy_plane_at_right_angles_to": "c", "direction_is_clear_of_the_k_point_error": true, "spin_magnetisation_T": 0.11, "orbital_moments_μB": {"spins along c": {"V": -0.016, "Ni1": 0.017}, "spins along a": {"V": -0.009, "Ni1": 0.015}}}, "structure": {"cell": {"a": 3.665, "c": 10.929}, "sites": [["Zr", "2g", 0, 0, 0.3274], ["V", "1a", 0, 0, 0], ["Ni", "1c", 0.5, 0.5, 0], ["Ni", "2e", 0, 0.5, 0.5], ["Ni", "2h", 0.5, 0.5, 0.3281], ["Ni", "4i", 0, 0.5, 0.1554]], "relaxed_in": "r²SCAN", "starting_structure": "a calculated one from the Alexandria database"}, "ground_state": {"method": "r²SCAN", "program": "dft", "energy_above_hull_meV_per_atom": 68, "magnetic_order": "ferromagnetic", "kind_of_order_is_decided_in_this_method": false}, "notes_on_the_results": {"notes": ["Spin–orbit coupling is added to the collinear state by second variation. In r²SCAN the spin moments within atomic spheres are V 1.16, Ni1 −0.16, Ni4 0.07 μB.", "The spins lie in the plane at right angles to c. Along c they cost 0.055 meV per magnetic atom more, so K = −0.060 MJ/m³, to within about 0.012 from the k-points and how they are summed.", "In meV per magnetic atom, the energy along a less that along c is made of −0.0387 from spin–orbit coupling in second variation with smearing, −0.0115 from removing the smearing and −0.0051 from the dipolar fields between the atoms (without a sample's shape). Half the change in each element's spin–orbit energy is Zr −0.0100, V +0.0173, Ni −0.0441. That splits what two elements cause together equally between them, and would add up to the first part if second order were exact.", "Orbital moments are means over a site's atoms, projected on orthogonalised (Löwdin) atomic orbitals, in second variation, and positive where parallel to the atom's spin.", "The anisotropy field 2|K|/M would be 1.42 T, but no field, magnetic hardness or energy product is given as a value where μ₀M is under 0.2 T.", "The dipolar part is summed over the spin density of the run without spin–orbit coupling. It leaves out each atom's field on itself, taking an atom to be all the points that lie nearest to it.", "In its projected form, r²SCAN sees the spin density only along the direction that is being tested, so a tilt of the spins away from that direction has no exchange field.", "The finest k-mesh has 2,304 points. The directions' energies are summed on it by tetrahedra, which have no smearing but converge more slowly with the k-mesh. The density, the spin and orbital moments and the elements' shares have a Gaussian smearing of 0.1 eV. The PAW data and the cutoff, of 528 eV, are the defaults of the DFT code.", "The remaining notes are on the crystal's structure and ground state.", "The magnetic order is undecided, since the lowest states are too close to rank with confidence."]}, "run_times": {"this_property": ["r²SCAN single point (12 atoms, 288 k-points, spin-polarised): 68 s on 4 vCPUs (Intel Xeon).", "NumPy and SciPy, dipolar sum over the spin density: 14 s on 4 vCPUs (Intel Xeon).", "r²SCAN single point with force-theorem magnetic anisotropy, continued from the converged state (12 atoms, 288 k-points, 2,304-point k-mesh for the non-self-consistent bands, spin-polarised): 10 min on 4 vCPUs (Intel Xeon).", "Together these used 47 vCPU-minutes."]}}